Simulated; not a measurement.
{"formula": "CaPb2S3", "space_group": "Immm", "property": "refractive index and optical absorption", "method": {"name": "r²SCAN+rVV10 by independent particles, moved to HSE06's gap, without excitons, local fields, phonons or spin–orbit coupling", "program": "dft", "known_error": "In our tests on 54 crystals with direct gaps over 1.2 eV, it missed the refractive index measured below the gap by 3% on average, while Abbe numbers were about a quarter too high, and absorption near the edge was often only half the measured."}, "notes": ["If p, d or f levels of Pb form a band edge, spin–orbit coupling mixes them, which can shrink the spread between polarisations.", "The onsets share the error of HSE06's gap. In our tests on 56 compounds of Tl, Pb or Bi, HSE06 without spin–orbit coupling missed the measured gap by 0.5 eV on average, and was usually too wide.", "Coordinates of k are in the reciprocal axes of the conventional cell.", "The remaining notes are on the crystal's structure and ground state.", "Without spin–orbit coupling, the gap in r²SCAN+rVV10 of a compound of Pb, Bi or Po can be far wider than the real one, as it is in PbTe and Bi₂Te₃.", "With spin–orbit coupling a gap in r²SCAN+rVV10 is usually too narrow, so it needn't be nearer the real one than the gap without."], "caution": "Some of these results are doubtful; see the notes after them.", "values": {"refractive_index_at_long_wavelengths": 3.03, "electronic_permittivity": 9.17, "refractive_index_at_589_nm": 3.6, "refractive_index_at_589_nm_by_polarisation": {"along a": 3.31, "along b": 4.06, "along c": 3.38}, "birefringence_at_long_wavelengths": 0.26, "birefringence_at_589_nm": 0.749, "abbe_number": null, "onset_of_direct_absorption_at_1_per_μm_eV": 2.04, "onset_above_band_gap_eV": 0.31, "onset_of_direct_absorption_at_10_per_μm_eV": 2.57, "direct_absorption_at_589_nm_per_μm": 1.5, "efficiency_of_an_ideal_solar_cell_0.5_μm_thick_by_direct_absorption_percent": 17.6}, "structure": {"cell": {"a": 4.127, "b": 5.865, "c": 12.502}, "sites": [["Ca", "2a", 0, 0, 0], ["Pb", "4i", 0, 0, 0.3329], ["S", "2d", 0.5, 0, 0.5], ["S", "4j", 0.5, 0, 0.1567]], "relaxed_in": "r²SCAN+rVV10", "starting_structure": "a calculated one from the Alexandria database"}, "ground_state": {"method": "r²SCAN+rVV10", "program": "dft", "energy_above_hull_meV_per_atom": 15, "magnetic_order": "none"}, "notes_on_the_results": {"notes": ["Every transition is moved up by 0.26 eV, which makes the least direct gap 1.99 eV, as in HSE06. The band gap in HSE06 is 1.73 eV, and without phonons nothing is absorbed between the two.", "The transition across r²SCAN+rVV10's least direct gap, at a point near k = (0, 0.55, 0.13), is allowed: its Kane energy 2|p|²/m is 1.17 eV, as a mean over polarisations (0.00 along a, 2.2 along b and 1.3 along c).", "Some polarisation reaches 1 per μm at 2.01 eV, and at 2.37 eV all of them do, a spread of 0.36 eV. By axis, it is first reached at 2.37 eV along a, 2.02 eV along b and 2.01 eV along c.", "Up to 9 eV, the mean ε₂, smoothed by 0.1 eV, has a peak of 18 at 4.0 eV.", "Light of 589 nm lies above the direct gap, so the index there is the real part of a complex one, which we haven't tested and which can change fast with the wavelength. The mean index rises by 0.4094 from 656 to 486 nm, for an Abbe number of 6.4, which doesn't count, since the crystal absorbs at or near those wavelengths.", "Sunlight (AM1.5G) offers 21.7 mA/cm² above the band gap of 1.73 eV, of which a film 500 nm thick on a mirror, with no reflection at its front, absorbs 13.5 by direct transitions. With only the radiative loss of a perfect absorber with that gap, a film's efficiency would be 17.6%.", "Spin–orbit coupling, which is left out, narrows the least direct gap by 0.72 eV, and may move the onsets by as much. The absorption at 589 nm could then be much stronger. A solar cell's efficiency could be far from this one."]}, "run_times": {"this_property": ["HSE06 single point with band energies (6 atoms, 135 k-points, bands at 8 k-points): 13 s on 16 vCPUs (Intel Xeon).", "r²SCAN+rVV10 single point with independent-particle optics (6 atoms, 120 k-points, 60-point k-mesh for the optics, 62 bands, k·p interpolation between the k-points): 34 s on 4 vCPUs (Intel Xeon).", "r²SCAN+rVV10 single point with independent-particle optics (6 atoms, 120 k-points, 1 k-point for the optics, 17 empty bands): 20 s on 4 vCPUs (Intel Xeon).", "Together these used 7.1 vCPU-minutes."]}}